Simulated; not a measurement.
{"formula": "LaMnB4", "space_group": "Pbam", "property": "magnetic moments under pressure", "method": {"name": "r²SCAN, from cells of slightly less and more volume with the shape and atoms relaxed, at 0 K", "program": "dft", "known_error": "In our tests of r²SCAN on three strongly magnetic metals, the net moment's fall with pressure was within 12% of the measured one in two of them, but three times too small in YFe₂, and in 29 crystals whose d ln m/d ln V was 1 or more, another meta-GGA found no magnetic order in half, and typically differed by a factor of two in the rest."}, "notes": ["The remaining notes are on the crystal's structure and ground state.", "r²SCAN can give a metal moments that are too large, or that the real one lacks, and can choose the wrong order."], "caution": "The crystal's structure or ground state is in some doubt; see the notes after the results.", "values": {"log_moment_slope_with_log_volume": 1.68, "hydrostatic_bulk_modulus_GPa": 155}, "structure": {"cell": {"a": 6.136, "b": 11.931, "c": 3.61}, "sites": [["La", "4g", 0.1246, 0.152, 0], ["Mn", "4g", 0.1307, 0.4153, 0], ["B", "4h", 0.0196, 0.685, 0.5], ["B", "4h", 0.1103, 0.5448, 0.5], ["B", "4h", 0.1443, 0.9667, 0.5], ["B", "4h", 0.224, 0.8194, 0.5]], "relaxed_in": "r²SCAN", "starting_structure": "a guess, made by putting other elements into another crystal's structure, and relaxing or resizing it with learned potentials"}, "ground_state": {"method": "r²SCAN", "program": "dft", "energy_above_hull_meV_per_atom": 97, "magnetic_order": "antiferromagnetic"}, "notes_on_the_results": {"notes": ["With 2% less and more volume (steps of 0.02 in ln V), and the shape and atoms relaxed, in the same magnetic order, the pressure changes by +3.20 and −2.98 GPa, which is a bulk modulus of 155 GPa. Each 1% of volume changes a by 0.28%, b by 0.30% and c by 0.42%.", "The integral of the spin density's size, which is 0.58 μB per atom, changes by −3.54% when squeezed and by +3.18% when stretched, so d ln m/d ln V is 1.68.", "The remaining notes are on the crystal's structure and ground state.", "In its magnetic order, a distortion strains the crystal by up to 0.3% and shifts atoms by up to 0.02 Å, which is averaged out in the structure that is given."]}, "run_times": {"this_property": ["r²SCAN relaxation in a fixed cell, 7 runs (48 atoms, 192 k-points, spin-polarised): from 3.4 min to 5.9 min (both of those: 4 steps) on 16 vCPUs (Intel Xeon), summing to 32 min."]}}